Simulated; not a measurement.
{"formula": "SrCoCl4", "space_group": "I4_1/a", "property": "band gap", "method": {"name": "HSE06, without phonons or spin–orbit coupling", "program": "dft", "known_error": "In our tests on 44 magnetic insulators of 3d metals, HSE06 missed the measured gap, mostly an edge of absorption, by 0.7 eV on average, and was usually too wide."}, "notes": ["Excitations within a partly filled d shell can absorb light far below this gap.", "Coordinates of k are in the reciprocal axes of the conventional cell.", "The remaining notes are on the crystal's structure and ground state.", "r²SCAN+U+rVV10 can choose the wrong magnetic order, or give one to a crystal that really has none."], "structure": {"origin_choice": 2, "cell": {"a": 6.491, "c": 14.219}, "sites": [["Sr", "4a", 0, 0.25, 0.125], ["Co", "4b", 0, 0.25, 0.625], ["Cl", "16f", 0.16, 0.0075, 0.2921]], "relaxed_in": "r²SCAN+U+rVV10 (U = 2.3 eV on Co)", "starting_structure": "a calculated one, made by putting other elements into a structure from the Materials Project or the Crystallography Open Database and relaxing it with the learned potential PET-OMat"}, "values": {"band_gap_eV": 4.78, "gap_type": "direct", "valence_top_at": "zone-boundary point k = (0.5, 0.5, 0)", "conduction_bottom_at": "zone-boundary point k = (0.5, 0.5, 0)", "least_direct_gap_eV": 4.78, "sizes_of_the_largest_moments_within_atomic_spheres_μB": {"Co": 2.63}}, "ground_state": {"method": "r²SCAN+U+rVV10", "program": "dft", "energy_above_hull_meV_per_atom": 24, "band_gap_eV": 3.72, "magnetic_order": "antiferromagnetic"}, "run_times": {"this_property": ["HSE06 single point with band energies (12 atoms, 16 k-points, bands at 4 k-points, spin-polarised): 48 s on 16 vCPUs (Intel Xeon)."]}}